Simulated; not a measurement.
{"formula": "Rb2PtI5", "space_group": "Cmmm", "property": "plasma frequency and Fermi velocity", "method": {"name": "r²SCAN+rVV10", "program": "The DFT code and BoltzTraP2 26.3.1", "known_error": "In our tests on 28 metals, its plasma frequencies missed the measured ones by 13% in the median and were mostly too high, most of all in the magnets Fe and FeSn, at 1.7 and 2.6 times the measured."}, "notes": ["BoltzTraP2 interpolated the bands from 735 irreducible k-points. The sums over the Fermi surface are at 300 K, without spin–orbit coupling. The plasma frequency is Drude's, unscreened. All electrons are taken to have one mean free path λ, which isn't calculated. Correlations that make electrons heavier are left out."], "caution": "Some of these results are doubtful; see the notes after them.", "structure": {"cell": {"a": 9.95, "b": 11.897, "c": 5.671}, "sites": [["Rb", "4e", 0.25, 0.25, 0], ["Pt", "2c", 0.5, 0, 0.5], ["I", "2b", 0.5, 0, 0], ["I", "4h", 0.2303, 0, 0.5], ["I", "4j", 0, 0.2757, 0.5]], "relaxed_in": "r²SCAN+rVV10", "starting_structure": "a calculated one from the Alexandria database"}, "values": {"plasma_frequency_eV": 2.25, "rms_fermi_velocity_1e5_m_per_s": 10.4, "resistivity_times_mean_free_path_1e-16_ohm_m2": 110, "lowest_plasma_frequency_eV": 0.31, "highest_plasma_frequency_eV": 3.87, "resistivity_times_mean_free_path_along_best_axis_1e-16_ohm_m2": 38.3, "resistivity_times_mean_free_path_along_worst_axis_1e-16_ohm_m2": null}, "ground_state": {"method": "r²SCAN+rVV10", "program": "dft", "energy_above_hull_meV_per_atom": 37, "magnetic_order": "none"}, "notes_on_the_results": {"notes": ["The plasma frequency is 3.87 eV along c, 0.35 along a and 0.31 along b, with a root mean square of 2.25. On their own k-mesh, these sums have 0.075 states per eV and atom at the Fermi level.", "The resistivity times λ is 38.3 × 10⁻¹⁶ Ω m² along c, 1400 along a and 1900 along b, with a harmonic mean of 110. A product of over 999 isn't given as a value, since it is only rough, and the k-mesh's noise can make it far too low.", "Its free electrons move almost only along one direction. Such a metal often opens a gap by a Peierls distortion, which needs a larger cell or less symmetry than the relaxation allows.", "The remaining notes are on the crystal's structure and ground state.", "In our runs, under 1% of the halogen-rich crystals that began from a measured structure were metals without moments. So the real crystal may distort, split its valences or take moments, and have a gap, though HSE06 seldom opened one in such a metal's own structure."]}, "run_times": {"this_property": ["r²SCAN+rVV10 single point with band energies, 7 runs (8 atoms, 128 k-points): from 7 s (bands at 112 k-points) to 28 s (bands at 320 k-points) on 16 vCPUs, summing to 2.1 min.", "BoltzTraP2, band interpolation and Boltzmann transport, 4 runs (8 atoms, 2 bands): from 2 s (47 irreducible k-points) to 4 s (735 irreducible k-points) on 4 vCPUs (AMD EPYC), summing to 10 s.", "Together these used 35 vCPU-minutes."]}}